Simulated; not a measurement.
{"material": "amorphous Sb₉Te₅₄Se₃₇", "nominal_atomic_percent": {"Sb": 9.0, "Se": 37.0, "Te": 54.0}, "how_its_cells_were_made": "A learned potential (a NEP) cooled 6 melts of about 99 atoms (starting temperature 1200 K) at 0.7 K/ps, under 0.3 GPa, and another, PET-MAD, annealed them. VASP, in r²SCAN+rVV10 without spin, then relaxed each glass's atoms and volume at 0 K. The melts were cooled under a load, which was chosen to bring six trial glasses near their measured densities. So fast a quench leaves more disorder than a real glass has, and the composition may really crystallise or unmix.", "cell": "Number 4 of 6. One cell's values scatter about the glass's.", "atoms_in_the_cell": {"Sb": 10, "Se": 37, "Te": 54}, "structure": {"method": "A learned potential's quench, last relaxed in r²SCAN+rVV10 by our DFT code.", "cubic_cell_side_angstrom": 15.135, "positions_angstrom": {"Sb": [[0.59, 3.42, 10.91], [11.25, 5.45, 10.11], [13.09, 1.85, 13.35], [4.69, 5.6, 13.88], [7.37, 0.38, 7.95], [13.38, 5.73, 13.03], [10.55, 8.18, 6.78], [6.22, 1.47, 4.48], [7.2, 6.27, 7.3], [10.05, 5.79, 3.71]], "Se": [[6.39, 2.56, 6.91], [14.91, 3.7, 13.83], [8.64, 8.66, 0.91], [7.63, 14.6, 5.49], [0.43, 2.24, 1.53], [3.75, 5.59, 11.3], [14.29, 5.62, 10.55], [14.95, 4.54, 4.83], [12.5, 4.86, 1.26], [0.5, 7.29, 0.34], [0.77, 13.93, 3.19], [7.29, 5.42, 14.35], [11.53, 7.85, 11.12], [7.16, 8.2, 5.47], [8.49, 5.32, 10.39], [9.6, 5.51, 6.69], [10.84, 8.18, 4.18], [5.76, 4.83, 4.43], [1.54, 7.68, 13.32], [14.38, 10.85, 1.22], [8.82, 11.4, 7.26], [5.37, 13.83, 8.3], [4.11, 3.0, 14.19], [10.57, 6.24, 1.08], [6.43, 2.15, 11.37], [11.27, 4.31, 12.49], [7.63, 8.14, 9.13], [11.01, 14.86, 11.72], [13.47, 14.14, 5.88], [3.73, 0.75, 4.91], [2.7, 12.36, 6.17], [13.95, 1.5, 10.91], [3.38, 10.72, 15.12], [6.07, 0.19, 1.66], [1.83, 6.58, 8.21], [5.48, 13.82, 10.7], [0.97, 8.11, 4.68]], "Te": [[10.94, 14.37, 5.91], [12.49, 10.49, 7.32], [10.35, 1.97, 6.24], [3.33, 13.53, 3.82], [9.16, 10.6, 12.62], [13.5, 8.67, 0.23], [14.64, 9.8, 10.75], [1.81, 4.31, 2.22], [0.02, 1.11, 3.77], [0.99, 2.9, 8.1], [9.72, 2.04, 0.07], [1.15, 10.61, 8.54], [7.19, 6.64, 3.43], [14.3, 14.55, 14.33], [4.04, 11.88, 11.37], [6.82, 10.49, 8.5], [3.09, 6.79, 4.12], [3.72, 5.75, 6.73], [1.74, 14.48, 7.29], [2.45, 10.58, 2.39], [13.83, 10.69, 3.7], [11.74, 13.69, 14.84], [6.23, 9.35, 0.25], [13.05, 4.68, 6.64], [4.41, 3.5, 1.54], [9.18, 7.86, 12.34], [2.89, 8.64, 9.31], [11.82, 13.98, 2.44], [1.6, 13.29, 11.49], [3.3, 1.89, 9.18], [2.63, 14.66, 0.23], [14.39, 6.62, 3.47], [11.56, 2.57, 2.06], [4.61, 9.73, 3.93], [10.93, 14.6, 9.13], [13.19, 7.37, 7.4], [4.84, 4.22, 9.46], [1.4, 10.23, 13.03], [6.03, 8.22, 12.88], [14.44, 13.73, 8.28], [4.91, 13.16, 0.51], [8.68, 13.93, 12.29], [11.16, 11.45, 3.38], [13.03, 11.89, 11.31], [7.17, 0.8, 13.46], [8.61, 2.76, 10.2], [11.91, 2.19, 8.51], [2.63, 0.4, 12.74], [7.62, 3.64, 1.02], [10.2, 10.59, 0.11], [8.48, 14.46, 1.89], [10.74, 11.42, 9.22], [7.82, 11.84, 2.69], [6.05, 12.04, 4.83]]}}, "density": {"method": "The volume that VASP's r²SCAN+rVV10 gave after the learned potential's quench.", "known_error": "It was about 4% under the measured density in 32 chalcogenide glasses and films.", "g_per_cm3": 5.28}, "thermal_conductivity": {"method": "Calculated by the harmonic theory of Allen and Feldman, in r²SCAN+rVV10 without spin, by our plane-wave PAW DFT code. That relaxed the cell's atoms again at its volume, to 0.003 eV/Å, and found its force constants by perturbation theory, at 300 eV and Γ. They were interpolated to 4×4×4 wavevectors. The long-ranged forces of the Born charges are left out in this cell, where the filled and empty levels at that k-point, which may be a defect's, lie within 0.5 eV, and the levels there are smeared by 0.05 eV. A mode's diffusivity sums its couplings to the others by the heat flux, and we gave that sum's delta function a Gaussian's standard deviation of 0.27 meV, which is four spacings of the lower half of the modes. The modes have Bose–Einstein statistics, and the structure is frozen at every temperature. Anharmonicity, the long free paths of sound waves, any electrons' heat and a film's interfaces are left out.", "known_error": "It usually reads low, and it failed its check on changes. For about 35 chalcogenide glasses and films at room temperature, it gave a median of about 0.75 of the measured value, and 0.6 to 1.15 for eight in ten. Most bulk selenides read about 0.7, as did Ge₂Sb₂Te₅, the best-measured film, while one laboratory's films and two Te-rich glasses mostly read high. It followed the changes among bulk Ge–Ga–Se glasses, but among like tellurides it did worse than assuming none. Other temperatures are unchecked, and many such glasses soften or crystallise below 600 K.", "at_300_k_w_per_m_k": 0.131, "along_x_y_and_z_at_300_k_w_per_m_k": [0.131, 0.134, 0.128], "by_temperature_w_per_m_k": {"100 K": 0.124, "150 K": 0.128, "200 K": 0.13, "250 K": 0.131, "300 K": 0.131, "400 K": 0.131, "500 K": 0.132, "600 K": 0.132}}, "run_times": ["r²SCAN+rVV10 relaxation, perturbation theory and Allen–Feldman sums in our DFT code (101 atoms): 3,839 s on 16 vCPUs (AMD EPYC)."]}